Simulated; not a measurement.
{"formula": "CuInZrS3", "space_group": "P2_1/m", "property": "lattice thermal conductivity", "of": {"temperature_K": 300}, "method": {"name": "the phonons' Boltzmann equation with three-phonon, four-phonon and isotope scattering, and wave-like tunnelling between branches, on forces from r²SCAN", "program": "The DFT code, phono3py 4.13 and FourPhonon 1.3, with our own scripts for the force constants", "known_error": "In our tests near 300 K, some in PBEsol, crystals that were too anharmonic for this method or had imaginary modes came out at 0.3 to 4 times the measured value."}, "notes": ["The crystal is taken as perfectly ordered, and any mixing of its elements on one kind of site, as in a solid solution, would usually lower the conductivity, and greatly if their masses differ widely.", "Wavevectors q are in the reciprocal axes of the conventional cell.", "The remaining notes are on the crystal's structure and ground state.", "r²SCAN puts Cu's and Ag's filled d levels too high, so such a compound's gap is typically 0.6 to 1.1 eV too narrow, and can close."], "caution": "Some of these results are doubtful; see the notes after them.", "values": {"conductivity_W_per_m_K": null}, "structure": {"cell": {"a": 8.5, "b": 3.725, "c": 8.934, "beta": 110.17}, "sites": [["Cu", "2e", 0.0817, 0.25, 0.1022], ["In", "2e", 0.2173, 0.25, 0.75], ["Zr", "2e", 0.6847, 0.25, 0.6633], ["S", "2e", 0.1203, 0.25, 0.3695], ["S", "2e", 0.534, 0.25, 0.3476], ["S", "2e", 0.7865, 0.25, 0.9619]], "relaxed_in": "r²SCAN", "starting_structure": "a calculated one from the Alexandria database"}, "ground_state": {"method": "r²SCAN", "program": "dft", "energy_above_hull_meV_per_atom": 43, "magnetic_order": "none"}, "notes_on_the_results": {"notes": ["The conductivity isn't settled, since at 300 K the calculated widths of its phonons are on average 9.5% of their frequencies, and we trust this perturbation theory only up to 8%. Without four-phonon scattering, whose calculated rates are unsure once they are so high, the mean width would be 4.8%. The fitted force constants give no imaginary phonon.", "The solution itself came to 0.68 W/(m K), as a mean over directions. That and the figures below may be far off, and count as no values. In our tests, crystals that were too anharmonic mostly came out at 0.4 to 0.9 times their measured conductivities, but CuI at 4 times. The force constants were fitted to the forces in 118 randomly displaced supercells, with Born charges found by perturbation theory with r²SCAN.", "By direction, the solution came to 0.35 W/(m K) along a, 1.22 along b and 0.37 along c, and its principal values are 0.28, 0.53 and 1.22. The lowest lies 32° from a.", "The heat capacity is 1.74 MJ/(m³ K). In displacements as large as classical thermal motion's, the cubic forces are 22% of the harmonic ones. The strongest bonds set that figure, which says little of a loosely held atom. Over all the modes, most of which carry little heat, the phonons' widths are on average 9.5% of their frequencies, and would be 4.8% without four-phonon scattering. Four-phonon collisions make 29% of the scattering of those that carry the heat.", "Half of the heat is carried by phonons below 80 cm⁻¹, and nine tenths below 239, in a spectrum that reaches 345. Half is carried by free paths of over 2.0 nm, in modes that hold 4.8% of the heat capacity. Half is carried by phonons that are faster than 1.7 km/s, and half by those that live longer than 1.3 ps. These medians follow whichever modes still carry the heat, so more scattering can raise them. Those figures are of the mean over directions. In the worst one, half of the heat is carried by modes that hold 0.15% of the heat capacity, and the carriers' velocities have a median component that way of 1.4 km/s, and their lifetimes a median of 4.4 ps. In the best, those are 4.3%, 1.5 km/s and 1.2 ps.", "By frequency, in steps of 50 cm⁻¹ from zero, the shares of the heat are 33, 28, 13, 11, 6 and 7%, with 1% above 300. By branch, counted from the lowest at each wavevector, the first 6 carry 9, 11, 5, 2, 5 and 3%, and the other 30 together 65%.", "These are the 8 modes with the largest shares of the heat on this mesh of 735 wavevectors, each with its number of equivalent wavevectors, its frequency, speed and lifetime, and their joint share: branch 2 at q = (0, 1/15, 0), ×2, 16 cm⁻¹, 2.4 km/s, 17 ps, 1.7%; branch 2 at q = (0, 1/15, 1/7), ×4, 20 cm⁻¹, 2.1 km/s, 12 ps, 1.4%; branch 1 at q = (1/7, 1/15, −1/7), ×4, 18 cm⁻¹, 2.0 km/s, 12 ps, 1.4%; branch 2 at q = (1/7, 1/15, 0), ×4, 21 cm⁻¹, 2.0 km/s, 12 ps, 1.3%; branch 2 at q = (1/7, 0, 0), ×2, 13 cm⁻¹, 2.5 km/s, 13 ps, 1.3%; branch 1 at q = (0, 0, 1/7), ×2, 10 cm⁻¹, 2.1 km/s, 18 ps, 1.2%; branch 2 at q = (0, 0, 1/7), ×2, 13 cm⁻¹, 2.0 km/s, 18 ps, 1.1%; branch 1 at q = (0, 1/15, 1/7), ×4, 16 cm⁻¹, 1.9 km/s, 8.8 ps, 0.9%. The modes nearest Γ also stand for the longer waves that the mesh misses, so their shares, and those of the lowest frequencies, depend on the mesh. The four-phonon rates are sampled at random, so the lifetime and share of a mode that is scattered mostly that way can be far off.", "It would be 57% higher without four-phonon scattering, 1% higher with one isotope of each element, and the same by relaxation times, which treat every collision as resisting the flow. Tunnelling between modes gives 28% of it, or 0.19 W/(m K), which is left out of the shares of the heat above. Our own correction for the longest sound waves, which phono3py's mesh samples poorly, gives 5% of the conductivity. In grains of 100 nm, whose walls scatter every phonon, it is 0.65 W/(m K), or 96% as much. That includes 0.19 W/(m K) of tunnelling, which was calculated again with the walls' scattering added to the modes' widths. Of the heat in those grains, tunnelling aside, half is carried below 83 cm⁻¹ and nine tenths below 242, and the lowest three branches carry 22%. With tunnelling, the conductivity within such a grain is 0.33 W/(m K) along a, 1.18 along b and 0.35 along c. Tunnelling isn't calculated again for the mean values without four-phonon scattering and with one isotope of each element, but is held at 0.19 W/(m K).", "By the fitted force constants, the lowest optical mode at Γ is 22 cm⁻¹, moving the atoms mostly along b, with 100% of its kinetic energy on In; and the lowest mode of the waves that double the cell, at q = (1/2, 0, 0), is 21 cm⁻¹, moving the atoms mostly along b, with 97% of its kinetic energy on In. Under 40 cm⁻¹ the fit can be off by tens of cm⁻¹, and can hide a weak instability. A mode can be low because its atoms are heavy, so these shares needn't show which atom is held most loosely.", "At 300 K its phonons are strongly damped. Heat then also shifts their frequencies, which is left out, and can change the value by a third or more.", "A separate calculation of its harmonic spectrum, by frozen waves, found no imaginary mode at its own wavevectors."]}, "run_times": {"this_property": ["Drawing of randomly displaced supercells: 2 s on 4 vCPUs (AMD EPYC).", "r²SCAN single point, 90 runs: from 8 s (48 atoms, 2×2×2 k-mesh) to 72 s (60 atoms, 18 k-points) on 16 vCPUs, summing to 33 min.", "r²SCAN single point, 32 runs: from 18 s (36 atoms, 2×2×2 k-mesh) to 38 s (48 atoms, 5 k-points) on 4 vCPUs (Intel Xeon), summing to 15 min.", "r²SCAN DFPT permittivity and Born charges with their ground state (12 atoms, 144 k-points, further k-points of its own for the field's response): 46 s on 16 vCPUs (AMD EPYC).", "phono3py and FourPhonon, phonon Boltzmann transport with three-phonon scattering and randomly sampled four-phonon processes, after a fit of force constants to given forces (12 atoms, 735 three-phonon q-points): 4.9 min on 16 vCPUs (AMD EPYC).", "Together these used 11 vCPU-hours."]}}